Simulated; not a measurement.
{"material": "amorphous SiO₂/largely crystalline HfO₂ with an oxide layer of 50% Cs and 50% Nb", "family": "dipole layers between amorphous silica and largely crystalline hafnia", "design": {"dopant": "Cs", "codopant": "Nb", "share": 50}, "added_cations_1e14_per_cm2": {"Cs": 3.63, "Nb": 3.63}, "method": "Learned potentials made this structure. NEP89 quenched the two films, and PET-MAD relaxed them, and then, with every mass set to 25 u, melted the middle of the stack at 5000 K, held it at 3200 K for 4.5 ps, cooled it to 1400 K in 9 ps and then to 100 K, and relaxed it. r²SCAN at 500 eV (PAW, Γ point, dipole correction) then relaxed it for up to 12 steps, towards 0.12 eV/Å. Atoms tagged 0 stayed where the potentials put them, and those tagged 2 moved as one body. The undoped stacks' and crystalline oxides' values were calculated beforehand in the DFT code, with the same PAW files. A threshold shift is the vacuum step of a blank, which is the same stack with a layer of HfO₂, less this stack's.", "check_against_measurements": "This method missed its check: for six elements, differences between mean shifts were 0.32 V off, where 0.25 was allowed and predicting no change gives 0.44. That supports a large change's direction, and not its size. The other quantities are unchecked. No measured shift was compared for Cs. No measured shift was compared for Nb.", "limits": "There is no silicon channel, gate metal or fixed charge, and the layer was put at the interface by hand. The potentials have no explicit long-range electrostatics. PET-MAD's energies favour large dipoles more than r²SCAN's do, so it probably exaggerates differences between layers. The slab's free faces can set its gap. The melt's height is fixed by an assumed volume for each oxide, which the added thickness mostly repeats.", "note": "This is one small glass. Its step scatters from glass to glass by 0.6 to 1.2 V, depending on the layer, so only the mean of many is a prediction. A state's shares are as the DFT code divides it among the atoms, and another division would give other shares.", "zero_of_the_shifts": "The blank only adds HfO₂ to HfO₂, which should shift nothing, yet its vacuum step lies 0.26 ± 0.05 V from that of the stack with no layer, for an unknown cause. So the zero of these shifts is unsure by about that much, and those from the blank were mostly more negative than the measured ones.", "threshold_shift_of_all_cells_V": {"mean": -1.12, "standard_error": 0.103, "cells": 126, "mean_from_the_stack_with_no_layer": -0.86}, "r2SCAN": {"vacuum_step_hafnia_less_silica_eV": -2.031, "slab_gap_eV": 1.707, "highest_filled_state_shares": {"O": 0.92, "Si": 0.06, "Hf": 0.0, "Cs": 0.02, "Nb": 0.0}, "lowest_empty_state_shares": {"O": 0.3, "Si": 0.01, "Hf": 0.01, "Cs": 0.0, "Nb": 0.67}, "threshold_shift_V": 0.201, "largest_force_left_eV_per_angstrom": 0.085, "dopants": {"Cs": {"effective_coordination_number": 6.16, "oxygen_bond_angstrom": 3.145, "share_of_its_oxygens_on_Si": 0.67, "share_of_its_oxygens_on_Hf": 0.21}, "Nb": {"effective_coordination_number": 4.73, "oxygen_bond_angstrom": 1.922, "share_of_its_oxygens_on_Si": 0.33, "share_of_its_oxygens_on_Hf": 0.44}}, "Si_O_Si_bridges": 43, "oxygens_on_one_Si": 10, "O_O_bonds": 0}, "structure_from_the_learned_potentials": {"cell_angstrom": [10.5, 10.5, 30.0], "elements": "O O Si O O Si O O O O Si Si O Si O O Si Si Si O Si O O O Si Si O O O O Si Si O O O O Si O O O O O Si O Si Si O Si O O O O Si O O O O O O O O Si O Si Si Si O O Si O O O O O Hf O O O O O O Hf Hf Hf Hf O Hf Hf O O O O O O O Hf O Hf O O O O O O Hf O Hf Hf O O Hf O Hf O O O O O Hf Hf Hf O O Hf O O O Hf O O O Hf Hf O O Hf O O O O Hf Hf O O Cs O O Nb Cs O O Nb O O O Cs Cs O Nb O Nb O O O", "tags": "10011100110111100111001010010100011010000001010000110001011001111111010121122121211112211111222221211221122211222122111111112222111221221211222211111111111111111111", "positions_angstrom": [[0.578, 5.22, 13.605], [4.109, 6.675, 7.381], [1.584, 4.051, 7.905], [9.018, 9.282, 12.037], [4.622, 5.878, 11.005], [1.913, 3.175, 10.687], [2.352, 7.379, 5.628], [8.678, 5.124, 7.522], [2.984, 2.108, 10.106], [8.803, 3.307, 9.581], [1.629, 8.667, 6.349], [4.952, 5.873, 18.301], [0.037, 7.821, 13.372], [1.815, 8.713, 9.562], [6.565, 10.214, 12.119], [1.655, 8.47, 7.975], [7.398, 9.168, 8.438], [3.722, 7.144, 11.356], [7.972, 10.312, 11.344], [7.123, 5.682, 11.2], [3.836, 0.393, 6.206], [2.869, 3.189, 7.437], [2.644, 6.566, 12.464], [0.127, 3.354, 7.74], [2.16, 5.162, 13.15], [7.943, 5.652, 6.158], [7.91, 9.407, 5.338], [0.578, 8.516, 10.611], [6.96, 10.434, 7.517], [2.952, 7.683, 10.05], [5.672, 6.67, 7.801], [6.789, 10.482, 5.897], [5.194, 10.15, 5.656], [2.218, 10.263, 9.641], [4.604, 8.381, 11.948], [5.534, 3.272, 6.563], [10.068, 8.066, 11.792], [0.074, 8.82, 5.861], [6.182, 8.06, 8.497], [6.534, 6.389, 6.47], [7.602, 4.289, 5.285], [2.514, 9.981, 5.954], [3.943, 3.288, 6.207], [4.68, 0.096, 10.382], [9.007, 8.393, 6.063], [4.91, 10.036, 11.93], [3.984, 0.674, 7.812], [2.973, 6.073, 6.375], [8.116, 2.613, 7.188], [3.692, 1.853, 5.452], [0.446, 2.476, 11.0], [1.722, 4.29, 9.523], [9.042, 3.619, 8.036], [3.614, 4.779, 5.553], [7.008, 1.477, 5.252], [8.445, 5.925, 13.564], [8.846, 6.849, 5.511], [2.353, 3.904, 12.097], [6.485, 5.677, 17.667], [8.65, 8.45, 7.662], [5.913, 5.393, 8.769], [3.519, 0.71, 9.427], [8.599, 1.336, 11.432], [9.332, 2.723, 10.974], [8.504, 5.509, 11.974], [5.852, 4.976, 10.367], [9.513, 6.61, 11.308], [5.763, 3.456, 10.651], [7.038, 2.917, 6.022], [7.831, 9.781, 9.835], [1.665, 5.462, 7.126], [4.182, 0.235, 13.13], [0.471, 6.011, 24.741], [1.646, 9.62, 20.856], [2.804, 4.445, 20.537], [8.111, 7.752, 22.733], [5.391, 0.757, 22.928], [7.136, 3.303, 18.809], [8.156, 2.5, 24.687], [1.456, 5.975, 20.971], [0.466, 2.511, 24.747], [7.345, 1.55, 17.409], [2.787, 7.69, 20.66], [0.192, 6.11, 19.453], [5.35, 9.382, 19.468], [0.464, 9.513, 24.748], [6.864, 4.251, 24.314], [7.889, 7.642, 20.555], [9.309, 7.66, 19.008], [1.019, 0.796, 19.029], [6.732, 9.377, 20.929], [1.738, 5.076, 18.548], [8.111, 4.249, 22.729], [8.156, 9.497, 24.693], [5.391, 4.256, 22.924], [1.613, 7.762, 24.319], [0.141, 0.759, 22.931], [2.444, 0.992, 20.564], [2.861, 7.768, 22.732], [3.938, 0.605, 19.294], [7.02, 8.459, 18.55], [8.111, 0.748, 22.735], [5.391, 7.76, 22.926], [9.234, 2.487, 20.948], [5.229, 2.415, 19.355], [0.139, 7.761, 22.932], [4.276, 2.507, 23.214], [6.862, 7.752, 24.317], [0.935, 6.37, 15.981], [6.832, 5.964, 20.429], [1.611, 0.761, 24.322], [8.161, 5.996, 24.688], [9.527, 2.506, 23.216], [6.613, 2.477, 20.985], [5.715, 2.505, 24.741], [2.907, 9.513, 24.692], [3.943, 6.058, 21.159], [3.869, 2.601, 20.992], [7.832, 4.253, 20.612], [0.153, 9.475, 19.461], [10.211, 2.388, 19.128], [9.331, 4.533, 19.008], [6.44, 0.635, 19.141], [7.78, 0.729, 20.714], [2.862, 4.259, 22.728], [2.912, 6.012, 24.683], [2.909, 2.514, 24.69], [9.529, 6.005, 23.215], [4.158, 9.18, 21.05], [4.504, 4.476, 19.164], [10.161, 9.493, 17.412], [9.525, 9.508, 23.219], [6.86, 0.752, 24.319], [1.365, 7.822, 19.147], [5.718, 6.005, 24.738], [4.279, 6.008, 23.21], [9.299, 6.042, 21.086], [0.141, 4.256, 22.93], [1.429, 2.877, 20.289], [8.709, 7.719, 15.74], [1.616, 4.259, 24.317], [4.274, 9.509, 23.217], [5.714, 9.504, 24.745], [2.862, 0.766, 22.735], [5.379, 2.864, 13.274], [5.376, 1.989, 17.386], [9.306, 9.504, 21.024], [8.491, 8.792, 17.213], [3.175, 0.69, 15.865], [2.946, 4.967, 14.56], [7.585, 10.287, 16.486], [10.0, 6.487, 14.643], [4.536, 7.383, 18.972], [8.986, 3.931, 12.022], [9.142, 5.21, 16.053], [5.739, 7.194, 14.53], [9.995, 2.4, 14.489], [3.983, 5.747, 16.984], [7.972, 4.419, 17.209], [8.926, 0.74, 19.039], [2.238, 5.045, 16.504], [9.206, 2.624, 17.351], [1.764, 3.344, 16.455], [7.211, 3.226, 16.054]]}, "structure_after_r2SCAN": {"cell_angstrom": [10.5, 10.5, 30.0], "elements": "O O Si O O Si O O O O Si Si O Si O O Si Si Si O Si O O O Si Si O O O O Si Si O O O O Si O O O O O Si O Si Si O Si O O O O Si O O O O O O O O Si O Si Si Si O O Si O O O O O Hf O O O O O O Hf Hf Hf Hf O Hf Hf O O O O O O O Hf O Hf O O O O O O Hf O Hf Hf O O Hf O Hf O O O O O Hf Hf Hf O O Hf O O O Hf O O O Hf Hf O O Hf O O O O Hf Hf O O Cs O O Nb Cs O O Nb O O O Cs Cs O Nb O Nb O O O", "tags": "10011100110111100111001010010100011010000001010000110001011001111111010121122121211112211111222221211221122211222122111111112222111221221211222211111111111111111111", "positions_angstrom": [[0.845, 5.142, 13.435], [4.109, 6.675, 7.381], [1.584, 4.051, 7.905], [9.07, 9.168, 11.988], [4.815, 5.939, 11.044], [2.022, 3.147, 10.608], [2.352, 7.379, 5.628], [8.678, 5.124, 7.522], [3.095, 2.107, 10.036], [8.84, 3.262, 9.577], [1.629, 8.667, 6.349], [5.396, 5.806, 17.938], [0.28, 7.807, 13.229], [1.916, 8.715, 9.531], [6.668, 10.232, 12.114], [1.655, 8.47, 7.975], [7.398, 9.168, 8.438], [3.865, 7.19, 11.278], [8.072, 10.267, 11.328], [7.297, 5.634, 11.151], [3.836, 0.393, 6.206], [2.869, 3.189, 7.437], [2.756, 6.59, 12.329], [0.127, 3.354, 7.74], [2.41, 5.137, 12.959], [7.943, 5.652, 6.158], [7.91, 9.407, 5.338], [0.676, 8.518, 10.549], [6.96, 10.434, 7.517], [3.097, 7.708, 9.969], [5.672, 6.67, 7.801], [6.789, 10.482, 5.897], [5.194, 10.15, 5.656], [2.314, 10.258, 9.672], [4.717, 8.426, 11.902], [5.534, 3.272, 6.563], [10.187, 8.016, 11.702], [0.074, 8.82, 5.861], [6.182, 8.06, 8.497], [6.534, 6.389, 6.47], [7.602, 4.289, 5.285], [2.514, 9.981, 5.954], [3.943, 3.288, 6.207], [4.808, 0.094, 10.318], [9.007, 8.393, 6.063], [5.019, 10.068, 11.868], [3.984, 0.674, 7.812], [2.973, 6.073, 6.375], [8.116, 2.613, 7.188], [3.692, 1.853, 5.452], [0.567, 2.431, 10.937], [1.759, 4.302, 9.508], [9.042, 3.619, 8.036], [3.614, 4.779, 5.553], [7.008, 1.477, 5.252], [8.714, 5.885, 13.477], [8.846, 6.849, 5.511], [2.569, 3.851, 11.975], [6.917, 5.615, 17.299], [8.65, 8.45, 7.662], [5.913, 5.393, 8.769], [3.606, 0.696, 9.411], [8.759, 1.263, 11.406], [9.448, 2.667, 10.93], [8.69, 5.45, 11.9], [5.967, 4.969, 10.361], [9.685, 6.546, 11.2], [5.842, 3.46, 10.664], [7.038, 2.917, 6.022], [7.873, 9.765, 9.823], [1.665, 5.462, 7.126], [4.243, 0.286, 13.025], [0.922, 5.923, 24.348], [2.087, 9.54, 20.473], [3.237, 4.364, 20.143], [8.562, 7.665, 22.34], [5.841, 0.669, 22.535], [7.58, 3.228, 18.444], [8.606, 2.413, 24.294], [1.893, 5.909, 20.62], [0.916, 2.424, 24.353], [7.764, 1.481, 17.013], [3.246, 7.601, 20.269], [0.642, 6.036, 19.093], [5.8, 9.329, 19.108], [0.914, 9.426, 24.355], [7.314, 4.164, 23.921], [8.332, 7.572, 20.18], [9.761, 7.597, 18.65], [1.485, 0.706, 18.631], [7.167, 9.319, 20.578], [2.234, 5.008, 18.266], [8.562, 4.162, 22.336], [8.606, 9.41, 24.3], [5.841, 4.169, 22.531], [2.064, 7.675, 23.926], [0.591, 0.671, 22.537], [2.895, 0.904, 20.172], [3.312, 7.68, 22.339], [4.39, 0.518, 18.907], [7.467, 8.397, 18.236], [8.562, 0.661, 22.341], [5.841, 7.672, 22.533], [9.69, 2.389, 20.559], [5.673, 2.35, 18.976], [0.589, 7.674, 22.539], [4.726, 2.42, 22.82], [7.312, 7.665, 23.924], [1.367, 6.367, 15.756], [7.294, 5.879, 20.049], [2.062, 0.674, 23.929], [8.611, 5.909, 24.294], [9.977, 2.418, 22.823], [7.058, 2.394, 20.612], [6.165, 2.417, 24.348], [3.357, 9.426, 24.299], [4.39, 5.969, 20.766], [4.31, 2.515, 20.604], [8.291, 4.17, 20.236], [0.608, 9.393, 19.077], [10.665, 2.293, 18.73], [9.796, 4.427, 18.654], [6.892, 0.572, 18.756], [8.234, 0.656, 20.328], [3.313, 4.172, 22.335], [3.362, 5.924, 24.29], [3.36, 2.427, 24.297], [9.979, 5.918, 22.822], [4.592, 9.117, 20.672], [4.964, 4.404, 18.788], [10.622, 9.392, 17.024], [9.975, 9.421, 22.826], [7.311, 0.664, 23.926], [1.819, 7.738, 18.77], [6.169, 5.918, 24.345], [4.729, 5.921, 22.817], [9.747, 5.964, 20.705], [0.591, 4.169, 22.537], [1.876, 2.776, 19.911], [9.012, 7.609, 15.509], [2.067, 4.172, 23.924], [4.725, 9.421, 22.824], [6.164, 9.417, 24.352], [3.312, 0.678, 22.342], [5.632, 2.806, 13.285], [5.805, 1.94, 17.011], [9.753, 9.42, 20.642], [8.909, 8.763, 16.899], [3.403, 0.478, 15.759], [3.301, 4.928, 14.297], [8.007, 10.23, 16.109], [10.342, 6.422, 14.474], [4.984, 7.318, 18.609], [9.154, 3.874, 11.986], [9.667, 5.127, 15.857], [6.058, 7.037, 14.22], [10.626, 2.199, 14.192], [4.405, 5.708, 16.64], [8.395, 4.339, 16.882], [9.389, 0.632, 18.657], [2.65, 5.003, 16.201], [9.622, 2.528, 16.983], [2.144, 3.301, 16.212], [7.658, 3.184, 15.686]]}, "run_times": ["melt and quench of 2 cells with the learned potential PET-MAD, 64 runs (164 atoms): 2,175 to 7,073 s each on 4 vCPUs (AMD EPYC, Intel Xeon).", "r²SCAN relaxation, 127 runs (164 atoms): 113 to 1,420 s each on 16 vCPUs (AMD EPYC, Intel Xeon).", "HSE06 single point, 4 runs (164 atoms): 481 to 994 s each on 16 vCPUs (AMD EPYC, Intel Xeon)."]}